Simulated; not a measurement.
{"material": "amorphous SiO₂/largely crystalline HfO₂ with an oxide layer of 50% Nb and 50% Tm", "family": "dipole layers between amorphous silica and largely crystalline hafnia", "design": {"dopant": "Tm", "codopant": "Nb", "share": 50}, "added_cations_1e14_per_cm2": {"Nb": 3.63, "Tm": 3.63}, "method": "Learned potentials made this structure. NEP89 quenched the two films, and PET-MAD relaxed them, and then, with every mass set to 25 u, melted the middle of the stack at 5000 K, held it at 3200 K for 4.5 ps, cooled it to 1400 K in 9 ps and then to 100 K, and relaxed it. r²SCAN in our DFT code at 500 eV (PAW, Γ point, dipole correction) then relaxed it for up to 12 steps, towards 0.12 eV/Å. Atoms tagged 0 stayed where the potentials put them, and those tagged 2 moved as one body. The undoped stacks' and crystalline oxides' values were calculated beforehand in our DFT code, with the same PAW files. A threshold shift is the vacuum step of a blank, which is the same stack with a layer of HfO₂, less this stack's. The learned potential is poor for open 4f shells, so it melted Lu in place of Tm, and only the DFT relaxation tells the two apart. There Tm is trivalent, with its 4f electrons held in the core, so their levels are left out of the gap.", "check_against_measurements": "This method missed its check: for six elements, differences between mean shifts were 0.32 V off, where 0.25 was allowed and predicting no change gives 0.44. That supports a large change's direction, and not its size. The other quantities are unchecked. No measured shift was compared for Nb. No measured shift was compared for Tm.", "limits": "There is no silicon channel, gate metal or fixed charge, and the layer was put at the interface by hand. The potentials have no explicit long-range electrostatics. PET-MAD's energies favour large dipoles more than r²SCAN's do, so it probably exaggerates differences between layers. The slab's free faces can set its gap. The melt's height is fixed by an assumed volume for each oxide, which the added thickness mostly repeats.", "note": "This is one small glass. Its step scatters from glass to glass by 0.6 to 1.2 V, depending on the layer, so only the mean of many is a prediction. A state's shares are as our DFT code divides it among the atoms, and another division would give other shares.", "caution": "Some of these results are doubtful; see the notes after them.", "zero_of_the_shifts": "The blank only adds HfO₂ to HfO₂, which should shift nothing, yet its vacuum step lies 0.26 ± 0.05 V from that of the stack with no layer, for an unknown cause. So the zero of these shifts is unsure by about that much, and those from the blank were mostly more negative than the measured ones. This layer's mean shift is negative from the blank and positive from the stack with no layer, so the calculation doesn't show which way it moves a threshold.", "threshold_shift_of_all_cells_V": {"mean": -0.153, "standard_error": 0.073, "cells": 128, "mean_from_the_stack_with_no_layer": 0.112}, "r2SCAN": {"vacuum_step_hafnia_less_silica_eV": -1.246, "slab_gap_eV": 3.426, "highest_filled_state_shares": {"O": 0.95, "Si": 0.0, "Hf": 0.05, "Nb": 0.0, "Tm": 0.0}, "lowest_empty_state_shares": {"O": 0.32, "Si": 0.0, "Hf": 0.03, "Nb": 0.63, "Tm": 0.01}, "threshold_shift_V": -0.177, "largest_force_left_eV_per_angstrom": 0.093, "dopants": {"Nb": {"effective_coordination_number": 5.09, "oxygen_bond_angstrom": 1.95, "share_of_its_oxygens_on_Si": 0.1, "share_of_its_oxygens_on_Hf": 0.65}, "Tm": {"effective_coordination_number": 5.0, "oxygen_bond_angstrom": 2.185, "share_of_its_oxygens_on_Si": 0.39, "share_of_its_oxygens_on_Hf": 0.56}}, "Si_O_Si_bridges": 44, "oxygens_on_one_Si": 8, "O_O_bonds": 0}, "structure_from_the_learned_potentials": {"cell_angstrom": [10.5, 10.5, 30.0], "elements": "O O Si O O O O O O Si Si O Si Si Si O O O Si O O O Si O O O Si Si O O Si O O O Si O Si O O Si O O O O O Si O Si O Si Si O O Si Si Si O O O O O Si O O O O Si Si O O O O Hf Hf O Hf O O Hf O Hf O O Hf Hf O Hf O Hf O O O O O O Hf O O O O O Hf O Hf O O Hf Hf O O Hf O O O O O O O O O Hf O O O O Hf O O Hf Hf Hf O O Hf O Hf Hf O O O O O Hf O Nb O O O O O Nb O O O O Tm Tm Tm O O Tm O O O Nb O O Nb", "tags": "100001000111110101000100000111101001000111011101100111001001000100101010111212121111222121222211111122111121212122212122121122121111222222221122111111111111111111111111", "positions_angstrom": [[5.093, 4.391, 10.439], [2.27, 1.735, 8.661], [4.449, 5.534, 6.463], [8.019, 7.15, 5.47], [8.524, 3.012, 6.695], [10.21, 5.285, 10.662], [5.318, 6.712, 5.722], [0.569, 9.319, 8.91], [6.514, 10.289, 7.961], [2.766, 0.746, 9.839], [2.962, 7.495, 12.009], [5.952, 8.357, 10.008], [6.754, 1.655, 13.972], [0.679, 1.448, 11.919], [6.81, 8.898, 8.778], [7.82, 2.793, 13.556], [5.598, 1.404, 6.098], [8.332, 9.072, 9.397], [6.651, 0.181, 6.362], [6.735, 7.722, 7.668], [9.37, 0.597, 8.114], [3.603, 0.421, 13.277], [8.494, 4.187, 7.808], [1.124, 5.967, 8.586], [9.398, 8.479, 7.161], [2.342, 7.92, 7.439], [1.857, 1.486, 7.073], [9.544, 3.805, 10.452], [3.973, 1.353, 10.729], [2.238, 7.985, 13.339], [7.702, 4.151, 12.667], [7.057, 4.287, 8.508], [3.665, 3.986, 12.895], [2.818, 5.676, 6.369], [5.484, 4.293, 8.852], [1.062, 4.773, 13.543], [4.62, 2.615, 6.595], [8.17, 0.663, 5.926], [8.886, 5.684, 7.391], [5.578, 8.74, 11.537], [1.781, 2.441, 12.673], [4.065, 6.284, 12.044], [1.88, 10.378, 6.841], [3.939, 8.703, 11.534], [10.241, 2.526, 11.155], [1.201, 5.765, 10.212], [4.791, 5.529, 8.058], [2.029, 4.043, 12.492], [0.144, 0.385, 12.966], [1.972, 9.331, 8.074], [1.638, 6.504, 7.119], [8.058, 3.882, 11.102], [7.338, 0.188, 14.091], [4.788, 4.856, 11.978], [9.27, 1.555, 6.791], [6.573, 7.714, 6.048], [1.827, 7.104, 10.873], [0.367, 1.914, 6.514], [4.869, 4.063, 5.863], [9.889, 6.134, 20.87], [4.868, 2.918, 8.197], [9.285, 6.987, 6.509], [3.149, 9.836, 9.066], [6.201, 4.781, 12.763], [9.59, 3.572, 8.836], [6.321, 9.27, 5.576], [4.666, 0.824, 12.096], [9.541, 9.507, 8.417], [1.531, 0.556, 10.857], [3.066, 2.214, 6.276], [2.06, 4.537, 10.928], [0.346, 6.641, 6.118], [5.021, 3.768, 20.542], [8.539, 1.273, 20.063], [10.255, 0.59, 20.861], [3.15, 0.749, 22.992], [2.539, 8.248, 20.118], [8.4, 9.841, 22.514], [4.26, 7.114, 19.711], [6.649, 7.436, 24.527], [4.418, 5.367, 17.094], [6.616, 0.775, 20.844], [9.66, 3.127, 20.208], [4.834, 0.278, 19.929], [10.15, 5.997, 23.004], [3.146, 4.623, 24.477], [8.403, 3.332, 24.1], [0.867, 4.75, 18.902], [4.901, 8.584, 24.098], [5.98, 0.402, 18.058], [1.401, 7.113, 22.711], [4.899, 1.867, 22.707], [4.9, 7.115, 22.709], [3.148, 9.873, 24.46], [5.652, 9.042, 15.953], [8.415, 4.704, 20.388], [10.441, 8.405, 20.187], [3.043, 5.929, 20.869], [6.183, 4.294, 17.059], [4.871, 5.158, 19.234], [10.148, 7.435, 24.526], [3.15, 5.996, 23.004], [3.105, 0.633, 20.947], [1.196, 6.578, 19.792], [8.113, 8.998, 16.755], [8.304, 9.704, 19.47], [6.649, 5.999, 23.001], [8.464, 7.96, 20.673], [10.154, 2.182, 24.52], [6.893, 3.396, 20.479], [8.4, 8.587, 24.099], [8.659, 4.626, 18.426], [8.405, 4.591, 22.521], [1.404, 1.867, 22.702], [1.396, 9.838, 22.513], [6.998, 6.315, 20.882], [6.652, 9.879, 24.47], [3.058, 10.442, 18.647], [4.905, 9.84, 22.514], [10.155, 4.625, 24.478], [1.516, 10.022, 20.206], [3.15, 2.179, 24.527], [5.946, 2.056, 15.335], [5.774, 7.073, 17.698], [4.896, 4.589, 22.521], [4.899, 3.332, 24.102], [10.046, 4.181, 16.227], [6.65, 4.626, 24.472], [9.675, 8.832, 18.125], [2.035, 7.381, 16.384], [5.36, 2.344, 17.209], [0.576, 7.358, 17.916], [8.399, 7.116, 22.709], [10.152, 0.748, 22.994], [6.65, 2.185, 24.523], [1.4, 8.582, 24.098], [6.65, 0.75, 22.995], [3.152, 7.433, 24.53], [10.149, 9.877, 24.469], [8.401, 1.866, 22.707], [0.582, 10.223, 18.298], [8.934, 1.844, 18.217], [1.403, 3.331, 24.1], [1.4, 4.587, 22.519], [6.368, 9.048, 17.591], [8.465, 6.48, 15.397], [5.846, 10.335, 11.665], [1.778, 1.254, 15.264], [6.362, 8.037, 12.742], [8.856, 5.099, 13.26], [2.073, 0.624, 17.066], [3.874, 1.099, 16.557], [5.488, 1.978, 12.913], [3.594, 6.407, 15.673], [4.647, 2.304, 19.264], [1.782, 9.961, 13.908], [3.59, 2.231, 14.62], [7.221, 8.695, 14.504], [3.022, 6.612, 18.183], [5.38, 8.84, 19.519], [7.606, 5.906, 17.224], [1.204, 2.212, 17.761], [3.811, 3.572, 16.493], [8.362, 7.293, 18.806], [9.998, 5.366, 14.789], [0.583, 6.806, 15.223], [1.91, 9.328, 16.059], [10.254, 3.375, 18.202]]}, "structure_after_r2SCAN": {"cell_angstrom": [10.5, 10.5, 30.0], "elements": "O O Si O O O O O O Si Si O Si Si Si O O O Si O O O Si O O O Si Si O O Si O O O Si O Si O O Si O O O O O Si O Si O Si Si O O Si Si Si O O O O O Si O O O O Si Si O O O O Hf Hf O Hf O O Hf O Hf O O Hf Hf O Hf O Hf O O O O O O Hf O O O O O Hf O Hf O O Hf Hf O O Hf O O O O O O O O O Hf O O O O Hf O O Hf Hf Hf O O Hf O Hf Hf O O O O O Hf O Nb O O O O O Nb O O O O Tm Tm Tm O O Tm O O O Nb O O Nb", "tags": "100001000111110101000100000111101001000111011101100111001001000100101010111212121111222121222211111122111121212122212122121122121111222222221122111111111111111111111111", "positions_angstrom": [[5.174, 4.426, 10.432], [2.27, 1.735, 8.661], [4.449, 5.534, 6.463], [8.019, 7.15, 5.47], [8.524, 3.012, 6.695], [10.311, 5.265, 10.668], [5.318, 6.712, 5.722], [0.569, 9.319, 8.91], [6.514, 10.289, 7.961], [2.847, 0.769, 9.817], [3.034, 7.537, 12.03], [5.909, 8.307, 9.958], [7.032, 1.823, 13.729], [0.74, 1.51, 11.887], [6.81, 8.898, 8.778], [8.067, 3.061, 13.551], [5.598, 1.404, 6.098], [8.331, 9.07, 9.401], [6.651, 0.181, 6.362], [6.735, 7.722, 7.668], [9.37, 0.597, 8.114], [3.972, 0.681, 13.128], [8.494, 4.187, 7.808], [1.124, 5.967, 8.586], [9.398, 8.479, 7.161], [2.342, 7.92, 7.439], [1.857, 1.486, 7.073], [9.591, 3.821, 10.43], [4.104, 1.448, 10.569], [2.427, 8.043, 13.434], [7.822, 4.348, 12.591], [7.057, 4.287, 8.508], [3.802, 4.031, 12.784], [2.818, 5.676, 6.369], [5.484, 4.293, 8.852], [1.25, 4.946, 13.347], [4.62, 2.615, 6.595], [8.17, 0.663, 5.926], [8.886, 5.684, 7.391], [5.588, 8.8, 11.466], [1.85, 2.539, 12.56], [4.147, 6.357, 11.981], [1.88, 10.378, 6.841], [3.941, 8.802, 11.552], [10.267, 2.508, 11.088], [1.27, 5.793, 10.2], [4.791, 5.529, 8.058], [2.175, 4.105, 12.35], [0.266, 0.47, 12.979], [1.972, 9.331, 8.074], [1.638, 6.504, 7.119], [8.102, 3.941, 11.046], [7.656, 0.372, 13.757], [4.918, 4.955, 11.938], [9.27, 1.555, 6.791], [6.573, 7.714, 6.048], [1.844, 7.127, 10.95], [0.367, 1.914, 6.514], [4.869, 4.063, 5.863], [10.324, 6.329, 20.563], [4.868, 2.918, 8.197], [9.285, 6.987, 6.509], [3.149, 9.836, 9.066], [6.316, 4.955, 12.742], [9.59, 3.572, 8.836], [6.321, 9.27, 5.576], [4.958, 1.019, 11.878], [9.541, 9.507, 8.417], [1.686, 0.565, 10.931], [3.066, 2.214, 6.276], [2.21, 4.57, 10.786], [0.346, 6.641, 6.118], [5.207, 4.221, 20.192], [9.018, 1.368, 19.769], [10.75, 0.76, 20.57], [3.64, 0.964, 22.706], [2.963, 8.324, 19.808], [8.889, 10.055, 22.227], [4.69, 7.344, 19.222], [7.138, 7.65, 24.24], [4.869, 5.653, 16.608], [7.096, 1.028, 20.535], [9.999, 3.275, 19.909], [5.283, 0.595, 19.643], [10.639, 6.211, 22.717], [3.635, 4.837, 24.19], [8.892, 3.546, 23.813], [1.168, 4.946, 18.562], [5.39, 8.798, 23.811], [6.391, 0.733, 17.767], [1.89, 7.327, 22.424], [5.388, 2.082, 22.42], [5.39, 7.329, 22.422], [3.637, 10.087, 24.174], [5.996, 9.404, 15.647], [8.758, 4.862, 20.136], [10.913, 8.582, 19.822], [3.762, 5.975, 20.512], [6.604, 4.526, 16.54], [5.4, 5.435, 18.704], [10.638, 7.649, 24.24], [3.639, 6.21, 22.717], [3.564, 0.809, 20.672], [1.545, 6.795, 19.33], [8.49, 9.254, 16.459], [8.735, 9.845, 19.17], [7.138, 6.214, 22.714], [8.934, 8.103, 20.365], [10.643, 2.397, 24.233], [7.097, 3.84, 20.327], [8.889, 8.801, 23.812], [8.899, 4.727, 18.172], [8.894, 4.806, 22.234], [1.893, 2.081, 22.415], [1.885, 10.053, 22.226], [7.47, 6.603, 20.571], [7.142, 10.093, 24.183], [3.418, 10.626, 18.412], [5.395, 10.054, 22.228], [10.644, 4.839, 24.191], [1.973, 10.16, 19.937], [3.639, 2.394, 24.24], [6.111, 2.144, 15.036], [6.212, 7.381, 17.319], [5.385, 4.803, 22.234], [5.389, 3.546, 23.815], [10.162, 4.454, 15.961], [7.14, 4.84, 24.185], [10.084, 9.016, 17.774], [2.422, 7.56, 15.825], [5.718, 2.65, 16.957], [1.029, 7.587, 17.526], [8.888, 7.33, 22.422], [10.641, 0.962, 22.707], [7.139, 2.4, 24.236], [1.89, 8.797, 23.811], [7.139, 0.964, 22.708], [3.642, 7.647, 24.243], [10.639, 10.091, 24.182], [8.891, 2.081, 22.42], [0.96, 10.428, 18.03], [9.312, 1.975, 17.912], [1.892, 3.546, 23.813], [1.89, 4.802, 22.232], [6.737, 9.375, 17.263], [8.673, 6.823, 15.051], [5.966, 10.372, 11.422], [2.094, 1.409, 15.039], [6.406, 8.132, 12.656], [8.979, 5.376, 13.005], [2.402, 0.814, 16.864], [4.161, 1.43, 16.438], [5.926, 2.16, 12.511], [4.021, 6.611, 15.155], [5.024, 2.61, 18.998], [2.125, 10.195, 13.664], [3.864, 2.437, 14.49], [7.571, 8.849, 14.224], [3.449, 6.856, 17.686], [5.738, 9.13, 19.133], [8.015, 6.125, 16.933], [1.516, 2.433, 17.462], [4.16, 3.864, 16.225], [8.901, 7.437, 18.478], [10.171, 5.596, 14.502], [0.731, 6.999, 15.008], [2.338, 9.522, 15.792], [10.529, 3.558, 17.898]]}, "notes_on_the_results": {"known_limit": "Where our DFT code holds a lanthanide's 4f shell in the core, it uses pslibrary's PAW files with an added f projector. That projector was set by agreement with VASP, so a repeat in VASP isn't wholly independent. "}, "run_times": ["melt and quench of 2 cells with the learned potential PET-MAD, 64 runs (168 atoms): 2,195 to 6,364 s each on 4 vCPUs (AMD EPYC, Intel Xeon).", "r²SCAN relaxation in our DFT code, 128 runs (168 atoms): 156 to 834 s each on 16 vCPUs (AMD EPYC, Intel Xeon).", "HSE06 single point in our DFT code, 4 runs (168 atoms): 662 to 961 s each on 16 vCPUs (AMD EPYC)."]}